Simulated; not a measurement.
{"formula": "AgMnO2", "space_group": "Cmcm", "property": "altermagnetism and spin splitting", "method": {"name": "r²SCAN+U (U = 1.7 eV on Mn)", "program": "dft", "known_error": "Its classing of a given order agreed with a second analysis for all 137 antiferromagnets in our tests, so it is as sure as the calculated order and structure."}, "notes": ["These values belong to the calculated collinear order, which may well not be the real one, and another order would have others.", "The remaining notes are on the crystal's structure and ground state.", "In our tests on oxides, the gap in r²SCAN with a U missed measured ones by 0.5 eV on average, and was about as often too wide as too narrow.", "r²SCAN+U can choose the wrong magnetic order, or give one to a crystal that really has none.", "With a U, an order of the d orbitals can distort a crystal far more than it really does."], "caution": "The crystal's structure or ground state is in some doubt; see the notes after the results.", "values": {"is_altermagnet": false, "largest_spin_moment_within_a_sphere_μB": 3.35, "best_other_order_less_best_altermagnet_meV_per_magnetic_atom": -7.9}, "structure": {"cell": {"a": 2.901, "b": 5.603, "c": 12.427}, "sites": [["Ag", "4c", 0, 0.3718, 0.25], ["Mn", "4a", 0, 0, 0], ["O", "8f", 0, 0.3632, 0.0823]], "relaxed_in": "r²SCAN+U (U = 1.7 eV on Mn)", "starting_structure": "a calculated one from the Materials Project"}, "ground_state": {"method": "r²SCAN+U", "program": "dft", "energy_above_hull_meV_per_atom": 0, "magnetic_order": "antiferromagnetic"}, "notes_on_the_results": {"notes": ["In the calculated order, spins are opposed in all of the Mn–Mn pairs at 2.90 Å and in half at 3.15 Å. The real crystal's pattern can be another.", "It isn't an altermagnet, since a translation takes one spin's atoms to the other's, which makes the two spins' bands the same at every k-point. Of the orders that were searched, the best altermagnet lies 7.9 meV per Mn higher. That compares the best order of each sort on the structure and k-points of the search's rougher runs, and so leaves out what each gains by relaxing.", "The remaining notes are on the crystal's structure and ground state.", "The crystal's relaxation began in space group P6_3/mmc with 8 atoms in the primitive cell, and didn't keep that symmetry.", "Against the structure on which the magnetic orders were first compared, the lowest one's relaxation strains the crystal by up to 5.6% and shifts atoms by up to 0.20 Å."]}}